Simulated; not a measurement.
{"formula": "GaAl3O6", "space_group": "P-1", "property": "core-level binding energy in X-ray photoemission", "of": {"line": "O 1s"}, "method": {"name": "HSE06 without the valence electrons' spin–orbit coupling, with a core electron taken out of one atom in a supercell of 80 atoms, and the valence electrons relaxed (ΔSCF)", "program": "dft", "known_error": "In our tests without moments, this calculation in HSE06 missed 25 measured lines of B to Ti by 0.45 eV on average, mostly on the low side."}, "notes": ["The hole leaves the supercell charged. The DFT code adds 0.71 eV for its periodic images, with the electrons' permittivity of 3.1 to 3.2 that it gives in r²SCAN.", "Counted from the valence band's top, an energy tells as much of that top as of the atom's charge, and a spectrum that is counted from the Fermi level would lie higher.", "The sites of O are numbered as the structure lists them, and a value without a site is the mean over its atoms.", "The energies are the calculation's own, with no measured line to set their scale. In the supercell, the DFT code's search for a lower state of the electrons was off. Satellites, vibrations and surfaces are left out.", "The remaining notes are on the crystal's structure and ground state.", "The gap in r²SCAN is typically 20 to 30% too narrow, by our tests."], "values": {"binding_energy_from_the_valence_band_top_eV": 527.52, "binding_energy_from_the_valence_band_top_by_site_eV": {"O1": 527.29, "O2": 527.17, "O3": 527.56, "O4": 527.6, "O5": 527.8, "O6": 527.72}, "counted_from": "the valence band's top"}, "structure": {"cell": {"a": 5.67, "b": 5.864, "c": 6.13, "alpha": 76.17, "beta": 76.28, "gamma": 89.99}, "sites": [["Ga", "2i", 0.2041, 0.2051, 0.181], ["Al", "2i", 0.2035, 0.7043, 0.1822], ["Al", "2i", 0.3173, 0.0799, 0.6822], ["Al", "2i", 0.3179, 0.579, 0.6813], ["O", "2i", 0.1093, 0.3299, 0.6803], ["O", "2i", 0.1165, 0.8329, 0.6678], ["O", "2i", 0.2577, 0.5078, 0.003], ["O", "2i", 0.2586, 0.9907, 0.0034], ["O", "2i", 0.433, 0.6613, 0.3453], ["O", "2i", 0.4389, 0.1643, 0.3518]], "relaxed_in": "r²SCAN", "starting_structure": "an ordered model of a disordered alloy, made by putting other elements into a structure from the Materials Project or the Crystallography Open Database and relaxing it with the learned potential PET-OMat"}, "ground_state": {"method": "r²SCAN", "program": "dft", "energy_above_hull_meV_per_atom": 12, "magnetic_order": "none"}, "notes_on_the_results": {"notes": ["The same calculation in plain r²SCAN gives a mean of 529.06 eV. Part of that difference is the core's own, and alike in all of the element's crystals."]}, "run_times": {"this_property": ["HSE06 single point (20 atoms, 24 k-points): 15 s on 16 vCPUs (AMD EPYC).", "r²SCAN DFPT permittivity and Born charges with their ground state (20 atoms, 48 k-points, further k-points of its own for the field's response): 11 s on 16 vCPUs (AMD EPYC).", "pydefect, image-charge correction: 2 s on 4 vCPUs (Intel Xeon).", "HSE06 ΔSCF core-level binding energy from a ground state and a spin-polarised core-hole run, 6 runs (80 atoms, 6 k-points): 21 to 35 min each on 16 vCPUs, summing to 3.1 h.", "r²SCAN single point (20 atoms, 24 k-points): 6 s on 4 vCPUs (AMD EPYC).", "r²SCAN ΔSCF core-level binding energy from a ground state and a spin-polarised core-hole run, 6 runs (80 atoms, 6 k-points): 61 to 67 s each on 16 vCPUs (AMD EPYC), summing to 6.4 min.", "Together these used 51 vCPU-hours."]}}